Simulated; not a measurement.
{"formula": "BaSn2O3", "space_group": "Cmcm", "property": "electronic permittivity and Born charges", "method": {"name": "HSE06 perturbation theory, with the ions held, on the structure from r²SCAN", "program": "dft", "known_error": "In our tests of HSE06 on 19 crystals without moments, the electronic permittivity was typically 2% from the measured one, and at worst 35% too low."}, "notes": ["Those differ slightly, which adds to the error of any difference between the runs, and can by itself fail a check.", "The indices and the reflectance, at normal incidence, hold well below the gap and above the vibrations, and the polarisability is by Clausius and Mossotti's relation. A single permittivity is a mean over directions, and the single index and the reflectance follow from the mean electronic permittivity. The principal indices are listed lowest first, and the birefringence is their spread.", "Tensors have x along a and y in the plane of a and b, and a Born tensor is that of the atom at its site's listed position, with a row for each direction of the field. An element's sites are numbered in the structure's order.", "The structure's stability wasn't tested in HSE06.", "The values leave out spin–orbit coupling."], "caution": "Some of these results are doubtful; see the notes after them.", "structure": {"cell": {"a": 6.272, "b": 9.735, "c": 8.184}, "sites": [["Ba", "4c", 0, -0.0011, 0.25], ["Sn", "8f", 0, 0.3369, 0.5047], ["O", "4c", 0, 0.7068, 0.25], ["O", "8e", 0.2829, 0, 0]], "relaxed_in": "r²SCAN", "starting_structure": "a calculated one from the Open Quantum Materials Database"}, "values": {"electronic_permittivity": 5.16, "refractive_index": 2.27, "principal_refractive_indices": [2.18, 2.267, 2.365], "birefringence": 0.186, "reflectance_below_the_gap": 0.151, "electronic_polarisability_Å3_per_formula_unit": 17.3, "electronic_permittivity_tensor": [[5.59, 0, 0], [0, 4.75, 0], [0, 0, 5.14]], "born_charges_e": [{"site": "Ba", "mean": 2.87, "tensor": [[3.03, 0, 0], [0, 2.63, 0], [0, 0, 2.97]]}, {"site": "Sn", "mean": 2.31, "tensor": [[1.74, 0, 0], [0, 2.87, -0.07], [0, -0.5, 2.31]]}, {"site": "O1", "mean": -2.62, "tensor": [[-1.23, 0, 0], [0, -1.64, 0], [0, 0, -4.98]]}, {"site": "O2", "mean": -2.43, "tensor": [[-2.64, 0, 0], [0, -3.36, 0.25], [0, -0.5, -1.3]]}]}, "ground_state": {"method": "r²SCAN", "program": "dft", "energy_above_hull_meV_per_atom": 88, "magnetic_order": "none"}, "notes_on_the_results": {"notes": ["The field's k-mesh was a little too coarse. So HSE06's response is corrected by two thirds of the change that r²SCAN shows from that mesh to a converged one, since HSE06's electronic permittivity changed by about that share in our tests. Uncorrected, the mean electronic permittivity is 5.05.", "Where the gap without exact exchange is narrow or closed, as it is here, HSE06's electronic permittivity can be far off.", "The remaining notes are on the crystal's structure and ground state.", "Another structure of this formula, one from OQMD in space group C2/c, lies 5 meV per atom below the crystal.", "At its size, the gap in r²SCAN is typically 20 to 40% too narrow, by our tests, and can be under half the real one."]}, "run_times": {"this_property": ["HSE06 single point (12 atoms, 45 k-points): 19 s on 16 vCPUs (AMD EPYC).", "HSE06 DFPT permittivity and Born charges with their ground state (12 atoms, 45 k-points): 14 min on 32 vCPUs (AMD EPYC).", "r²SCAN DFPT permittivity and Born charges with their ground state (12 atoms, 45 k-points): 82 s on 16 vCPUs (AMD EPYC).", "r²SCAN DFPT permittivity and Born charges with their ground state (12 atoms, 96 k-points, 700-point k-mesh for the density and further k-points of its own for the field's response): 1.8 min on 16 vCPUs (AMD EPYC).", "Together these used 8.5 vCPU-hours."]}}